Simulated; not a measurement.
{"formula": "Ta3O7F", "space_group": "Cmmm", "property": "electric field gradients and quadrupole couplings", "method": {"name": "r²SCAN", "program": "dft", "known_error": "In our tests on 74 crystals, 83 quadrupole couplings of various elements lay typically 10% from the measured ones, and within 25% four times in five, though small ones can be far off."}, "notes": ["The gradients are for atoms at rest. Vzz is the tensor's principal value of largest size. A coupling is the size of eQVzz/h, for the isotope's tabulated quadrupole moment Q (Stone, IAEA, INDC(NDS)-0833, 2021). A site's number counts its element's sites in the structure's order.", "Spin–orbit coupling is left out, which can move the gradients at and beside Ta. In our tests it moved some heavy elements' by next to nothing, and Bi's in Bi₂Se₃ by over half.", "The remaining notes are on the crystal's structure and ground state.", "The gap in r²SCAN is typically 20 to 30% too narrow, by our tests."], "caution": "Some of these results are doubtful; see the notes after them.", "values": {"sites": {"Ta1": {"Vzz_1e21_V_per_m2": 45.4, "asymmetry": 0.65, "isotope": "181Ta", "quadrupole_coupling_size_MHz": 3483, "highest_NQR_line_MHz": 713}, "Ta2": {"Vzz_1e21_V_per_m2": -42.4, "asymmetry": 0.83, "isotope": "181Ta", "quadrupole_coupling_size_MHz": 3248, "highest_NQR_line_MHz": 644}, "O1": {"Vzz_1e21_V_per_m2": -1.53, "asymmetry": 0.63, "Vzz_axis": "along b", "isotope": "17O", "quadrupole_coupling_size_MHz": 0.947, "highest_NQR_line_MHz": 0.266}, "O2": {"Vzz_1e21_V_per_m2": -0.94, "asymmetry": 0.8, "Vzz_axis": "along a", "isotope": "17O", "quadrupole_coupling_size_MHz": 0.583, "highest_NQR_line_MHz": 0.159}, "O3": {"Vzz_1e21_V_per_m2": -4.52, "asymmetry": 0.63, "Vzz_axis": "along c", "isotope": "17O", "quadrupole_coupling_size_MHz": 2.8, "highest_NQR_line_MHz": 0.787}, "F": {"Vzz_1e21_V_per_m2": 14.1, "asymmetry": 0.08}}}, "structure": {"cell": {"a": 6.443, "b": 10.71, "c": 3.843}, "sites": [["Ta", "2a", 0, 0, 0], ["Ta", "4i", 0, 0.302, 0], ["O", "2d", 0, 0, 0.5], ["O", "4j", 0, 0.3147, 0.5], ["O", "8p", 0.1913, 0.1463, 0], ["F", "2b", 0.5, 0, 0]], "relaxed_in": "r²SCAN", "starting_structure": "a calculated one from the Materials Project"}, "ground_state": {"method": "r²SCAN", "program": "dft", "energy_above_hull_meV_per_atom": 0, "magnetic_order": "none"}, "notes_on_the_results": {"notes": ["By Löwdin's projections, O1's p orbital along the axis of Vzz holds 1.67 electrons, and the two across it 1.64 each on average; O2's p orbital along the axis of Vzz holds 1.66 electrons, and the two across it 1.63 each on average; O3's p orbital along the axis of Vzz holds 1.73 electrons, and the two across it 1.62 each on average. These counts move charge from anions to cations, so they compare only between sites with like neighbours, and to about 0.03 electron. In our tests an imbalance of under 0.2 electron followed the gradient poorly.", "Where the asymmetry is near 1, Vzz's sign and axis say little.", "The remaining notes are on the crystal's structure and ground state.", "Learned potentials relaxed some other structures of this formula and put them higher, and DFT didn't calculate them, so one may still be lower."]}, "run_times": {"this_property": ["r²SCAN single point with electric field gradients (11 atoms, 288 k-points): 13 s on 4 vCPUs (AMD EPYC).", "r²SCAN single point (11 atoms, 288 k-points): 11 s on 4 vCPUs (AMD EPYC).", "Together these used 96 vCPU-seconds."]}}